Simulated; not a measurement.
{"material": "amorphous SiO₂/largely crystalline HfO₂ with an oxide layer of 50% Lu and 50% P", "family": "dipole layers between amorphous silica and largely crystalline hafnia", "design": {"dopant": "P", "codopant": "Lu", "share": 50}, "added_cations_1e14_per_cm2": {"Lu": 3.63, "P": 3.63}, "method": "Learned potentials made this structure. NEP89 quenched the two films, and PET-MAD relaxed them, and then, with every mass set to 25 u, melted the middle of the stack at 5000 K, held it at 3200 K for 4.5 ps, cooled it to 1400 K in 9 ps and then to 100 K, and relaxed it. r²SCAN at 500 eV (PAW, Γ point, dipole correction) then relaxed it for up to 12 steps, towards 0.12 eV/Å. Atoms tagged 0 stayed where the potentials put them, and those tagged 2 moved as one body. The undoped stacks' and crystalline oxides' values were calculated beforehand in the DFT code, with the same PAW files. A threshold shift is the vacuum step of a blank, which is the same stack with a layer of HfO₂, less this stack's. In trials with P alone, no chain of bonds joined the silica to the hafnia in 3 of 16 cells. The shift of such a cell is that of two separate faces with the oxide between them, and not of a bonded gate stack.", "check_against_measurements": "This method missed its check: for six elements, differences between mean shifts were 0.32 V off, where 0.25 was allowed and predicting no change gives 0.44. That supports a large change's direction, and not its size. The other quantities are unchecked. No measured shift was compared for Lu. No measured shift was compared for P.", "limits": "There is no silicon channel, gate metal or fixed charge, and the layer was put at the interface by hand. The potentials have no explicit long-range electrostatics. PET-MAD's energies favour large dipoles more than r²SCAN's do, so it probably exaggerates differences between layers. The slab's free faces can set its gap. The melt's height is fixed by an assumed volume for each oxide, which the added thickness mostly repeats.", "note": "This is one small glass. Its step scatters from glass to glass by 0.6 to 1.2 V, depending on the layer, so only the mean of many is a prediction. A state's shares are as the DFT code divides it among the atoms, and another division would give other shares.", "zero_of_the_shifts": "The blank only adds HfO₂ to HfO₂, which should shift nothing, yet its vacuum step lies 0.26 ± 0.05 V from that of the stack with no layer, for an unknown cause. So the zero of these shifts is unsure by about that much, and those from the blank were mostly more negative than the measured ones.", "threshold_shift_of_all_cells_V": {"mean": -0.295, "standard_error": 0.094, "cells": 126, "mean_from_the_stack_with_no_layer": -0.034}, "r2SCAN": {"vacuum_step_hafnia_less_silica_eV": -1.024, "slab_gap_eV": 4.512, "highest_filled_state_shares": {"Si": 0.0, "O": 0.95, "Hf": 0.05, "P": 0.0, "Lu": 0.0}, "lowest_empty_state_shares": {"Si": 0.0, "O": 0.41, "Hf": 0.58, "P": 0.0, "Lu": 0.0}, "threshold_shift_V": -1.281, "largest_force_left_eV_per_angstrom": 0.639, "dopants": {"Lu": {"effective_coordination_number": 5.4, "oxygen_bond_angstrom": 2.233, "share_of_its_oxygens_on_Si": 0.4, "share_of_its_oxygens_on_Hf": 0.52}, "P": {"effective_coordination_number": 3.9, "oxygen_bond_angstrom": 1.535, "share_of_its_oxygens_on_Si": 0.44, "share_of_its_oxygens_on_Hf": 0.31}}, "Si_O_Si_bridges": 40, "oxygens_on_one_Si": 16, "O_O_bonds": 0}, "structure_from_the_learned_potentials": {"cell_angstrom": [10.5, 10.5, 30.0], "elements": "Si O Si Si Si O O Si O O Si O O O O O Si O Si O O O O Si O Si Si O O O O Si O O O Si Si Si O O O Si Si Si Si O Si O O O O O O Si O O Si O O O O O O O O O Si O O Si O O Hf Hf O O O O Hf O Hf O O O O O O O Hf O O O O Hf Hf O O O Hf Hf O O Hf Hf O O O Hf O O O O O O O Hf Hf O Hf O O O O O O O O Hf O Hf O Hf Hf O O Hf O Hf O Hf O Hf Hf O P O Lu O Lu O O O O O O O O P O O P O O Lu O O P Lu", "tags": "000101000001100001110101011000110100001110110110101011000011010011101011212221211122111211212222122122212211221122212211112211121211211221221111111111111111111111111111", "positions_angstrom": [[4.517, 4.554, 6.358], [3.075, 4.313, 7.051], [4.161, 9.939, 6.375], [8.546, 9.23, 10.462], [8.043, 7.101, 6.44], [4.333, 0.761, 10.4], [4.951, 3.144, 5.701], [3.866, 0.668, 8.856], [1.1, 3.578, 8.718], [8.564, 9.489, 8.806], [5.426, 1.963, 6.718], [3.478, 5.009, 13.141], [3.138, 0.794, 12.702], [9.339, 2.092, 8.446], [1.422, 2.11, 6.61], [8.844, 5.83, 5.844], [1.598, 0.598, 7.191], [6.606, 7.514, 16.029], [4.249, 0.009, 11.839], [9.351, 10.415, 11.334], [9.036, 8.365, 6.502], [9.021, 1.069, 13.786], [6.899, 2.22, 7.284], [0.909, 8.31, 14.129], [2.257, 0.732, 8.669], [5.771, 5.094, 10.943], [10.034, 0.309, 12.746], [7.51, 6.721, 7.938], [4.508, 1.939, 8.072], [8.569, 0.456, 6.549], [0.024, 9.608, 13.688], [9.244, 7.057, 12.528], [5.689, 4.797, 7.464], [5.783, 5.986, 12.32], [2.621, 10.382, 6.155], [6.006, 6.187, 8.237], [9.541, 4.578, 6.559], [8.461, 1.982, 7.064], [4.456, 4.146, 11.026], [5.683, 6.195, 9.799], [9.266, 7.867, 11.114], [9.264, 9.726, 7.339], [6.126, 0.391, 14.435], [4.869, 5.694, 13.713], [1.624, 3.633, 7.165], [1.154, 3.606, 16.293], [2.109, 1.983, 12.862], [5.227, 0.574, 5.903], [7.03, 9.11, 10.896], [0.638, 4.596, 6.3], [2.308, 5.585, 10.934], [5.017, 7.252, 7.516], [0.655, 1.435, 12.501], [7.746, 8.146, 15.117], [9.304, 4.631, 8.193], [4.519, 5.859, 5.366], [5.155, 7.275, 5.889], [0.322, 10.137, 7.384], [2.456, 8.604, 13.869], [4.663, 7.232, 14.188], [6.736, 7.377, 5.506], [0.143, 7.115, 13.33], [4.384, 8.617, 5.468], [4.37, 9.854, 8.014], [8.93, 5.503, 12.231], [9.682, 3.558, 10.643], [8.499, 4.133, 11.56], [8.979, 3.137, 6.043], [7.985, 7.551, 13.519], [10.008, 3.449, 9.078], [4.172, 8.949, 11.645], [1.182, 7.812, 15.711], [3.587, 2.908, 23.113], [1.491, 6.727, 20.51], [8.83, 1.497, 22.628], [3.589, 1.536, 24.588], [1.84, 4.026, 22.811], [1.93, 3.185, 18.856], [0.088, 2.911, 23.109], [6.98, 2.73, 20.954], [5.482, 1.325, 20.474], [10.454, 5.516, 20.313], [5.336, 1.497, 22.627], [3.585, 6.795, 24.558], [0.122, 2.521, 21.058], [10.456, 7.986, 21.035], [9.664, 1.514, 16.988], [1.842, 9.282, 22.799], [5.058, 6.337, 20.217], [5.569, 2.28, 18.717], [7.088, 4.356, 24.632], [8.744, 7.671, 18.75], [3.584, 4.353, 24.634], [0.09, 8.166, 23.08], [5.336, 5.504, 24.197], [8.836, 4.023, 22.817], [5.591, 0.148, 12.882], [3.593, 9.592, 24.618], [8.84, 0.241, 24.205], [8.833, 6.65, 20.518], [5.335, 4.024, 22.821], [0.09, 4.356, 24.626], [7.09, 8.162, 23.084], [2.395, 4.848, 17.826], [0.087, 6.796, 24.551], [5.333, 6.751, 22.605], [3.614, 9.233, 17.075], [8.846, 1.714, 20.51], [5.345, 9.28, 22.802], [1.84, 6.755, 22.601], [3.723, 2.46, 20.982], [1.643, 7.91, 18.808], [7.085, 1.538, 24.589], [0.092, 9.593, 24.618], [0.089, 1.537, 24.578], [7.028, 9.106, 19.236], [3.592, 8.163, 23.081], [7.085, 6.796, 24.56], [6.846, 3.888, 19.057], [5.191, 10.221, 19.178], [7.56, 4.601, 17.324], [2.217, 1.206, 16.388], [8.832, 6.752, 22.602], [7.094, 9.593, 24.623], [7.325, 0.245, 20.438], [7.051, 5.494, 20.348], [7.186, 8.056, 20.932], [1.839, 5.504, 24.19], [9.142, 7.929, 15.847], [7.085, 2.91, 23.114], [10.025, 0.58, 19.318], [3.283, 7.942, 15.605], [8.837, 5.504, 24.192], [5.039, 0.475, 15.559], [0.541, 5.68, 17.605], [5.342, 0.242, 24.206], [1.843, 1.499, 22.626], [10.396, 7.66, 17.412], [8.84, 9.281, 22.8], [1.843, 0.242, 24.203], [2.714, 0.302, 19.376], [1.925, 1.908, 20.292], [3.413, 8.95, 19.06], [5.353, 7.746, 18.895], [2.261, 2.627, 15.895], [3.53, 3.275, 16.536], [5.953, 8.325, 12.44], [3.552, 7.901, 20.878], [9.57, 3.678, 17.118], [3.487, 6.208, 16.614], [8.143, 10.217, 17.883], [5.611, 4.788, 14.753], [5.193, 5.028, 18.639], [8.092, 3.042, 12.692], [0.068, 9.69, 17.38], [7.142, 9.609, 14.576], [2.28, 2.645, 14.332], [8.274, 2.381, 14.077], [2.348, 3.213, 11.828], [6.887, 1.864, 14.512], [9.602, 0.268, 17.836], [3.038, 5.638, 19.679], [8.902, 3.317, 15.036], [4.182, 1.022, 17.347], [7.114, 4.251, 10.731], [8.737, 3.069, 19.05], [3.057, 4.589, 11.675], [5.804, 5.698, 16.634]]}, "structure_after_r2SCAN": {"cell_angstrom": [10.5, 10.5, 30.0], "elements": "Si O Si Si Si O O Si O O Si O O O O O Si O Si O O O O Si O Si Si O O O O Si O O O Si Si Si O O O Si Si Si Si O Si O O O O O O Si O O Si O O O O O O O O O Si O O Si O O Hf Hf O O O O Hf O Hf O O O O O O O Hf O O O O Hf Hf O O O Hf Hf O O Hf Hf O O O Hf O O O O O O O Hf Hf O Hf O O O O O O O O Hf O Hf O Hf Hf O O Hf O Hf O Hf O Hf Hf O P O Lu O Lu O O O O O O O O P O O P O O Lu O O P Lu", "tags": "000101000001100001110101011000110100001110110110101011000011010011101011212221211122111211212222122122212211221122212211112211121211211221221111111111111111111111111111", "positions_angstrom": [[4.517, 4.554, 6.358], [3.075, 4.313, 7.051], [4.161, 9.939, 6.375], [8.168, 9.139, 10.342], [8.043, 7.101, 6.44], [4.361, 0.702, 10.386], [4.951, 3.144, 5.701], [3.866, 0.668, 8.856], [1.1, 3.578, 8.718], [8.564, 9.489, 8.806], [5.426, 1.963, 6.718], [3.329, 4.282, 12.839], [3.018, 0.597, 12.579], [9.339, 2.092, 8.446], [1.422, 2.11, 6.61], [8.844, 5.83, 5.844], [1.598, 0.598, 7.191], [5.896, 7.519, 15.542], [4.076, -0.241, 11.689], [8.663, 10.346, 11.372], [9.036, 8.365, 6.502], [9.039, 1.191, 13.723], [6.899, 2.22, 7.284], [0.376, 8.0, 13.827], [2.257, 0.732, 8.669], [5.545, 4.644, 10.66], [9.649, 0.116, 12.613], [7.51, 6.721, 7.938], [4.508, 1.939, 8.072], [8.569, 0.456, 6.549], [-0.534, 9.316, 13.506], [8.707, 6.928, 12.241], [5.689, 4.797, 7.464], [5.548, 5.327, 12.132], [2.621, 10.382, 6.155], [6.006, 6.187, 8.237], [9.541, 4.578, 6.559], [8.461, 1.982, 7.064], [4.161, 3.83, 10.503], [5.617, 6.064, 9.814], [8.977, 7.826, 10.924], [9.264, 9.726, 7.339], [5.938, 0.043, 14.2], [4.547, 5.219, 13.472], [1.624, 3.633, 7.165], [0.572, 3.277, 15.871], [1.816, 1.627, 12.475], [5.227, 0.574, 5.903], [6.632, 8.8, 10.488], [0.638, 4.596, 6.3], [2.101, 5.308, 10.824], [5.017, 7.252, 7.516], [0.473, 0.87, 12.045], [7.234, 7.946, 14.754], [9.304, 4.631, 8.193], [4.519, 5.859, 5.366], [5.155, 7.275, 5.889], [0.322, 10.137, 7.384], [1.897, 8.269, 13.445], [4.126, 6.784, 13.598], [6.736, 7.377, 5.506], [-0.442, 6.802, 13.096], [4.384, 8.617, 5.468], [4.37, 9.854, 8.014], [8.298, 5.453, 11.765], [9.594, 3.512, 10.622], [8.202, 3.953, 11.293], [8.979, 3.137, 6.043], [7.363, 7.447, 13.108], [10.008, 3.449, 9.078], [3.738, 8.79, 11.216], [0.684, 7.476, 15.37], [2.783, 2.451, 22.593], [0.676, 6.232, 19.969], [8.026, 1.04, 22.107], [2.785, 1.079, 24.067], [1.036, 3.569, 22.29], [1.15, 2.812, 18.406], [-0.716, 2.454, 22.588], [6.195, 2.249, 20.461], [4.676, 0.874, 19.979], [9.608, 5.048, 19.756], [4.532, 1.04, 22.107], [2.781, 6.338, 24.038], [-0.693, 2.12, 20.556], [9.661, 7.504, 20.515], [9.203, 1.204, 16.631], [1.038, 8.826, 22.279], [4.352, 5.975, 19.787], [4.819, 1.848, 18.246], [6.284, 3.899, 24.111], [8.024, 7.297, 18.268], [2.78, 3.896, 24.113], [-0.713, 7.709, 22.559], [4.532, 5.047, 23.677], [8.032, 3.566, 22.296], [5.36, -0.462, 12.73], [2.789, 9.135, 24.097], [8.036, -0.216, 23.685], [8.024, 6.205, 19.998], [4.531, 3.567, 22.301], [-0.714, 3.899, 24.106], [6.286, 7.705, 22.563], [1.989, 4.415, 17.416], [-0.717, 6.339, 24.031], [4.529, 6.294, 22.085], [3.003, 8.866, 16.571], [8.084, 1.175, 20.01], [4.541, 8.823, 22.282], [1.036, 6.298, 22.081], [2.91, 1.97, 20.468], [0.925, 7.574, 18.415], [6.281, 1.081, 24.068], [-0.712, 9.136, 24.097], [-0.715, 1.08, 24.058], [6.345, 8.711, 18.724], [2.788, 7.706, 22.56], [6.281, 6.339, 24.039], [6.096, 3.45, 18.639], [4.506, 9.762, 18.676], [7.044, 4.497, 17.212], [1.612, 0.828, 15.771], [8.028, 6.295, 22.082], [6.29, 9.136, 24.102], [6.558, -0.249, 20.026], [6.253, 5.016, 19.957], [6.331, 7.574, 20.396], [1.035, 5.047, 23.67], [8.523, 7.302, 15.458], [6.281, 2.453, 22.594], [9.565, 0.197, 18.913], [2.812, 7.564, 15.098], [8.033, 5.047, 23.672], [4.811, 0.137, 15.286], [0.101, 5.337, 17.288], [4.538, -0.215, 23.686], [1.039, 1.042, 22.105], [9.808, 7.245, 16.985], [8.036, 8.824, 22.28], [1.039, -0.215, 23.683], [2.049, -0.094, 18.833], [1.086, 1.442, 19.757], [2.707, 8.556, 18.548], [4.723, 7.24, 18.297], [1.641, 2.292, 15.425], [2.926, 2.857, 16.117], [5.376, 7.686, 11.692], [2.896, 7.532, 20.361], [9.089, 3.413, 16.979], [2.949, 5.879, 16.178], [7.576, 9.985, 17.586], [5.242, 4.567, 14.712], [4.398, 4.567, 18.182], [7.85, 2.967, 12.507], [-0.605, 9.286, 16.883], [7.199, 9.582, 14.541], [1.66, 2.439, 13.866], [7.938, 2.273, 13.884], [2.084, 2.783, 11.344], [6.576, 1.564, 14.017], [9.063, -0.067, 17.424], [2.35, 5.236, 19.305], [8.258, 3.246, 14.953], [3.556, 0.603, 16.838], [6.882, 3.817, 10.334], [7.92, 2.504, 18.572], [2.819, 4.161, 11.351], [5.358, 5.668, 16.494]]}, "run_times": ["melt and quench of 2 cells with the learned potential PET-MAD, 64 runs (168 atoms): 2,691 to 5,800 s each on 4 vCPUs (AMD EPYC, Intel Xeon).", "r²SCAN relaxation, 128 runs (168 atoms): 142 to 1,393 s each on 16 vCPUs (AMD EPYC, Intel Xeon).", "HSE06 single point, 4 runs (168 atoms): 432 to 876 s each on 16 vCPUs (AMD EPYC, Intel Xeon)."]}